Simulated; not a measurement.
{"formula": "C12H8ClFN4O7", "space_group": "P-1", "property": "effective masses", "method": {"name": "r²SCAN+rVV10 without spin–orbit coupling or phonons, as the bare bands' conductivity masses, averaged over each edge's carriers at 300 K", "program": "The DFT code and BoltzTraP2 26.3.1"}, "notes": ["A carrier's mass is the harmonic mean over directions.", "The distance to the next band is the least at one k-point, among the states within 0.1 eV of the edge.", "A density-of-states mass gives the effective density of states at 300 K, and can lie under the conductivity mass where a band isn't parabolic.", "Values are capped at 50 mₑ. A heavier mass is only rough, and the interpolation's noise can make it far too light.", "Coordinates of k are in the reciprocal axes of the conventional cell.", "The remaining notes are on the crystal's structure and ground state.", "In a crystal of molecules, the gap in r²SCAN+rVV10 was typically 35 to 45% narrower than by G₀W₀ in our tests."], "values": {"electron_mass_mₑ": 14, "electron_masses_by_direction_mₑ": {"along a": 5.0, "normal to the ac plane": "over 50", "along c": "over 50"}, "electron_density_of_states_mass_mₑ": 8.1, "effective_density_of_conduction_states_at_300_K_per_cm3": 5.7e+20, "conduction_bottom_at": "zone-boundary point k = (0, 0, 0.5)", "distance_to_the_next_conduction_band_eV": 0.05, "hole_mass_mₑ": 8.4, "hole_masses_by_direction_mₑ": {"along a": 3.1, "at 4° from the normal to the ac plane": 30, "normal to the ab plane": "over 50"}, "hole_density_of_states_mass_mₑ": 7.8, "effective_density_of_valence_states_at_300_K_per_cm3": 5.5e+20, "valence_top_at": "zone-boundary point k = (0.5, −0.5, 0)", "distance_to_the_next_valence_band_eV": 0.01}, "structure": {"cell": {"a": 4.41, "b": 11.725, "c": 13.208, "alpha": 93, "beta": 89.68, "gamma": 95.74}, "sites": [["C", "2i", 0.0191, 0.3486, 0.2233], ["C", "2i", 0.0452, 0.3069, 0.6276], ["C", "2i", 0.0763, 0.7649, 0.7631], ["C", "2i", 0.0724, 0.2455, 0.7135], ["C", "2i", 0.1122, 0.8563, 0.278], ["C", "2i", 0.1033, 0.5961, 0.855], ["C", "2i", 0.1626, 0.7354, 0.4474], ["C", "2i", 0.2981, 0.8324, 0.8275], ["C", "2i", 0.3204, 0.8987, 0.3523], ["C", "2i", 0.3103, 0.6543, 0.9228], ["C", "2i", 0.3459, 0.8371, 0.4382], ["C", "2i", 0.4019, 0.768, 0.9087], ["H", "2i", 0.0271, 0.8705, 0.1259], ["H", "2i", 0.0965, 0.0239, 0.8031], ["H", "2i", 0.1845, 0.3946, 0.2745], ["H", "2i", 0.2349, 0.2774, 0.7721], ["H", "2i", 0.2789, 0.9753, 0.1748], ["H", "2i", 0.399, 0.6124, 0.9858], ["H", "2i", 0.4627, 0.9783, 0.3433], ["H", "2i", 0.5078, 0.8656, 0.4979], ["O", "2i", 0.0712, 0.9029, 0.6447], ["O", "2i", 0.15, 0.4238, 0.9255], ["O", "2i", 0.1961, 0.1009, 0.0407], ["O", "2i", 0.2299, 0.5644, 0.1759], ["O", "2i", 0.3064, 0.2298, 0.3532], ["O", "2i", 0.377, 0.9376, 0.8198], ["O", "2i", 0.4417, 0.1993, 0.9265], ["N", "2i", 0.0016, 0.4773, 0.8687], ["N", "2i", 0.0612, 0.1837, 0.3206], ["N", "2i", 0.0807, 0.9227, 0.1889], ["N", "2i", 0.3997, 0.1733, 0.0152], ["Cl", "2i", 0.262, 0.4353, 0.6128], ["F", "2i", 0.1863, 0.6755, 0.5298]], "relaxed_in": "r²SCAN+rVV10", "starting_structure": "a measured one from the Crystallography Open Database"}, "ground_state": {"method": "r²SCAN+rVV10", "program": "dft", "energy_above_hull_meV_per_atom": 522, "magnetic_order": "none"}, "notes_on_the_results": {"notes": ["Electrons, whose edge lies at the zone-boundary point k = (0, 0, 0.5): 4.97 mₑ along a, 93 normal to the ac plane and 1200 along c, with a harmonic mean of 14.1. Their density-of-states mass, with all bands and valleys, is 8.06 mₑ. At the edge's own wavevector, the next band lies 0.07 eV higher. Among the states within 0.1 eV of the edge, that vertical distance falls to about 0.05 eV.", "Holes, whose edge lies at the zone-boundary point k = (0.5, −0.5, 0): 3.13 mₑ along a, 30.3 at 4° from the normal to the ac plane and 260 normal to the ab plane, with a harmonic mean of 8.42. Their density-of-states mass, with all bands and valleys, is 7.81 mₑ. At the edge's own wavevector, the next band lies 0.02 eV lower. Among the states within 0.1 eV of the edge, that vertical distance falls to about 0.01 eV.", "The remaining notes are on the crystal's structure and ground state.", "Its volume ends 5% smaller than in the measured structure from which it began. The calculation leaves out thermal and zero-point expansion."], "on_the_method": {"known_error": "We have no test on crystals of molecules or on bands as narrow as its electrons' and holes', whose masses depend strongly on the functional, and whose real carriers often hop as small polarons."}}, "run_times": {"this_property": ["r²SCAN+rVV10 single point with band energies, 4 runs (66 atoms, 16 k-points): from 41 s (bands at 43 k-points) to 2.3 min (bands at 320 k-points) on 16 vCPUs (Intel Xeon), summing to 5.8 min.", "BoltzTraP2, band interpolation and Boltzmann transport (66 atoms, 10 bands, 275 irreducible k-points): 3 s on 4 vCPUs (AMD EPYC).", "Together these used 94 vCPU-minutes."]}}